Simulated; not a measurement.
{"formula": "Au5ZnSn", "space_group": "P4/mmm", "property": "Mössbauer parameters", "of": {"nucleus": "197Au"}, "method": {"name": "r²SCAN", "program": "dft", "known_error": "Those of linear gold(I) were 11 to 38% too small, and those of square-planar gold(III) up to 1.9 mm/s off, most of all where the measured one is near zero."}, "notes": ["Spin–orbit coupling is left out, which can move the gradients at and beside Au and Sn. In our tests it moved some heavy elements' by next to nothing, and Bi's in Bi₂Se₃ by over half."], "caution": "Some of these results are doubtful; see the notes after them.", "structure": {"cell": {"a": 4.292, "c": 7.125}, "sites": [["Au", "1a", 0, 0, 0], ["Au", "4i", 0, 0.5, 0.2918], ["Zn", "1d", 0.5, 0.5, 0.5], ["Sn", "1c", 0.5, 0.5, 0]], "relaxed_in": "r²SCAN", "starting_structure": "a calculated one from the Alexandria database"}, "values": {"sites": {"Au1": {"isomer_shift_mm_per_s": null, "quadrupole_splitting_mm_per_s": -0.83, "Vzz_1e21_V_per_m2": -7.79, "asymmetry": 0, "Vzz_axis": "along c"}, "Au2": {"isomer_shift_mm_per_s": null, "quadrupole_splitting_mm_per_s": 0.17, "Vzz_1e21_V_per_m2": 1.5, "asymmetry": 0.75, "Vzz_axis": "at right angles to c"}}}, "ground_state": {"method": "r²SCAN", "program": "dft", "energy_above_hull_meV_per_atom": 109, "magnetic_order": "none"}, "notes_on_the_results": {"notes": ["The parameters are for atoms at rest. Velocities are for the γ ray of 77.3 keV. The splitting has the sign of eQVzz, for the ground level's tabulated quadrupole moment Q of +547 mb (Stone, IAEA, INDC(NDS)-0833, 2021). A site's number counts its element's sites in the structure's order.", "At Au1 the isomer shift comes out as −0.18 mm/s.", "At Au2 the isomer shift comes out as +1.18 mm/s.", "At Au2, a coarser mesh of k-points changes the quadrupole splitting by 0.03 mm/s.", "By Löwdin's projections in the DFT code, Au1's d orbitals hold 9.76 electrons, and dxy + dx²−y² − (dxz + dyz)/2 − dz² is −0.04, with z along the axis of Vzz; Au2's d orbitals hold 9.76 electrons, and dxy + dx²−y² − (dxz + dyz)/2 − dz² is +0.03, with z along the axis of Vzz. These counts move charge from anions to cations, so they compare only between sites with like neighbours, and to about 0.03 electron. A positive imbalance makes Vzz more positive, but uneven p orbitals, which aren't counted, often outweigh it.", "The isomer shift is against a source in Pt, from the density at the nucleus by a straight line that is fitted to the measured shifts of 12 sites. It misses those by nearly a fifth of their range, so the shift isn't given as a value."]}, "run_times": {"this_property": ["r²SCAN single point with electric field gradients (7 atoms, 3,072 k-points): 37 s on 4 vCPUs (Intel Xeon).", "r²SCAN single point with electric field gradients on a coarser k-mesh as a check (7 atoms, 1,440 k-points): 32 s on 4 vCPUs (Intel Xeon).", "r²SCAN single point (7 atoms, 640 k-points): 18 s on 4 vCPUs (AMD EPYC).", "Together these used 5.8 vCPU-minutes."]}}